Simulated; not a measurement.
{"formula": "LaAu2Ge2", "space_group": "I4/mmm", "property": "sound speeds, the Debye temperature, and rough estimates of the thermal conductivity", "method": {"name": "Christoffel's equation for sound, starting from the crystal as relaxed in PBE", "program": "dft", "run_in": "PBE", "by_quantity": ["Debye temperature, longitudinal speed of sound, transverse speed of sound: PBE, from the elastic constants"], "in_general": "The elastic constants, from strained cells in the ground state's own method, give the speeds and the Debye temperature. Cahill's model gives the conductivity of a glass, and Slack's formula a rough one for the crystal, with no scattering calculated and the anharmonicity guessed from Poisson's ratio. In our test on 51 measured crystals, with r²SCAN's elastic constants, Slack's was typically off by a factor of 2.6, either way. The ground state's own program gives the stresses. Our own scripts fit the elastic constants to them, and apply the published formulas."}, "values": {"longitudinal_sound_speed_of_a_polycrystal_in_km/s": 3.54, "shear_sound_speed_of_a_polycrystal_in_km/s": 1.75, "Debye_mean_of_the_sound_speeds_in_km/s": 1.96, "highest_sound_speed_in_any_direction_in_km/s": 3.72, "lowest_sound_speed_in_any_direction_in_km/s": 1.42, "acoustic_impedance_of_a_polycrystal_in_MRayl": 37.2, "Debye_temperature_from_the_elastic_constants_in_K": 210, "least_lattice_thermal_conductivity_at_300_K_by_Cahill's_model_in_W/(m_K)": 0.49, "lattice_thermal_conductivity_at_300_K_by_Slack's_formula_in_W/(m_K)": null}, "structure": {"cell": {"a": 4.499, "c": 10.586}, "sites": [["La", "2a", 0, 0, 0], ["Au", "4d", 0, 0.5, 0.25], ["Ge", "4e", 0, 0, 0.3823]], "relaxed_in": "PBE", "starting_structure": "a calculated one from the Alexandria database"}, "notes_on_the_results": {"notes": ["Sound, from the elastic constants by the DFT code's PBE: in a polycrystal 3.54 km/s lengthwise and 1.75 in shear, from a bulk modulus of 88.4 GPa, a shear modulus of 32.4 GPa and a density of 10.51 g/cm³. Its acoustic impedance is 37.2 MRayl.", "The three waves' speeds in km/s are 3.58, 1.96 and 1.42 along a; 3.55, 1.96 and 1.96 along c. Over all directions they range from 1.42 to 3.72.", "Debye temperature: 210 K, from a mean speed of 1.96 km/s, which is over the single crystal's directions and weights the slowest waves most.", "Cahill's model gives 0.49 W/(m K) at 300 K for the conductivity that its lattice would have as a glass, which is roughly the least that it could have.", "In PBE it is a metal, whose electrons carry and scatter heat, so Slack's estimate is left out."]}, "run_times": {"this_calculation": ["PBE relaxation in a fixed cell for the elastic constants, 4 runs (5 atoms, 15×15×15 k-mesh): from 17 s (3 steps) to 1.9 min (4 steps) on 16 vCPUs, summing to 3.8 min."]}}